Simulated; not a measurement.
{"formula": "SrCo2O4", "space_group": "Pmmn", "property": "refractive index and optical absorption", "method": {"name": "r²SCAN+U by independent particles, moved to HSE06's gap, without excitons, local fields, phonons or spin–orbit coupling", "program": "dft"}, "notes": ["The onsets share the error of HSE06's gap. In our tests on eight compounds of Cr, Fe, Co or Ni without moments, HSE06's gap was always wider than the measured one, by 0.5 to 2.3 eV, about as much as it lay above plain r²SCAN's.", "Coordinates of k are in the reciprocal axes of the conventional cell.", "The remaining notes are on the crystal's structure and ground state.", "In a compound of low-spin Fe, Co or Ni without moments, the gap in r²SCAN+U can be too wide as well as too narrow."], "caution": "Some of these results are doubtful; see the notes after them.", "values": {"refractive_index_at_long_wavelengths": 2.16, "electronic_permittivity": 4.66, "refractive_index_at_589_nm": 2.24, "refractive_index_at_589_nm_by_polarisation": {"along a": 2.28, "along b": 2.14, "along c": 2.29}, "birefringence_at_long_wavelengths": 0.129, "birefringence_at_589_nm": 0.152, "abbe_number": 20, "onset_of_direct_absorption_at_1_per_μm_eV": 4.15, "onset_above_band_gap_eV": 0.14, "onset_of_direct_absorption_at_10_per_μm_eV": 4.38, "direct_absorption_at_589_nm_per_μm": 0, "efficiency_of_an_ideal_solar_cell_0.5_μm_thick_by_direct_absorption_percent": 0.0}, "structure": {"origin_choice": 2, "cell": {"a": 5.697, "b": 11.413, "c": 4.946}, "sites": [["Sr", "2a", 0.25, 0.25, 0.1351], ["Sr", "2b", 0.25, 0.75, 0.4558], ["Co", "4c", 0, 0, 0], ["Co", "4e", 0.25, 0.0033, 0.5004], ["O", "4e", 0.25, 0.0876, 0.8295], ["O", "4e", 0.25, 0.5836, 0.1653], ["O", "8g", 0.0021, 0.5894, 0.6656]], "relaxed_in": "r²SCAN+U (U = 2.3 eV on Co)", "starting_structure": "a guess, made by putting other elements into another crystal's structure, and relaxing or resizing it with learned potentials"}, "ground_state": {"method": "r²SCAN+U", "program": "dft", "energy_above_hull_meV_per_atom": 0, "magnetic_order": "none"}, "notes_on_the_results": {"notes": ["The shift to HSE06's gap, of 1.31 eV, is probably set by d or f levels. It would then be false for the other transitions, and this spectrum far from the real one.", "Every transition is moved up by 1.31 eV, which makes the least direct gap 4.10 eV, as in HSE06. The band gap in HSE06 is 4.02 eV, and without phonons nothing is absorbed between the two.", "The transition across r²SCAN+U's least direct gap, at the zone-boundary point k = (0, 0, 0.5), is forbidden or nearly so: its Kane energy 2|p|²/m is under 0.01 eV. The first transition at that point whose mean Kane energy is 1 eV or more lies 1.16 eV higher.", "Some polarisation reaches 1 per μm at 4.13 eV, and at 4.29 eV all of them do, a spread of 0.16 eV. By axis, it is first reached at 4.29 eV along a, 4.13 eV along b and 4.28 eV along c.", "Up to 11 eV, the mean ε₂, smoothed by 0.1 eV, has peaks of 7.3 at 5.7 eV, 6.8 at 7.2 eV and 3.1 at 9.2 eV.", "If this gap lies between the filled and the empty d levels of Co, HSE06 may overstate it, since in pyrite it sets such levels over 1 eV farther apart than GW does (Zhang and Jiang, 2021, Front. Chem. 9, 747972). The onsets would then be too high, and the index too low."], "on_the_method": {"known_error": "In our test on pyrite, in which so large a shift was set by d levels, this method put the edge of absorption over 1 eV too high."}}, "run_times": {"this_property": ["HSE06 single point with band energies (28 atoms, 32 k-points, bands at 3 k-points): 44 s on 16 vCPUs (AMD EPYC).", "r²SCAN+U single point with independent-particle optics (28 atoms, 120 k-points, 270 bands, k·p interpolation between the k-points): 80 s on 16 vCPUs (AMD EPYC).", "r²SCAN+U single point with independent-particle optics (28 atoms, 120 k-points, 1 k-point for the optics, 102 empty bands): 47 s on 16 vCPUs (AMD EPYC).", "Together these used 46 vCPU-minutes."]}}